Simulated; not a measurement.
{"formula": "BaAg2CuV2O8", "space_group": "P-1", "property": "band gap", "method": {"name": "HSE06, without phonons or spin–orbit coupling", "program": "dft", "known_error": "In our tests on nine magnetic oxides of copper, HSE06's gap was always wider than the measured one, by 1.4 eV on average."}, "notes": ["Whether the gap is direct is judged in the zone of the magnetic cell, which is twice as large as the crystal's primitive cell and folds its bands.", "Excitations within a partly filled d shell can absorb light far below this gap.", "The remaining notes are on the crystal's structure and ground state.", "r²SCAN binds monovalent Cu in oxides too weakly against divalent Cu and the metal, by about 0.1 eV for each Cu atom in our test against measurement. So it makes Cu₂O unstable against CuO and Cu, though the real one is stable.", "r²SCAN can choose the wrong magnetic order, or give one to a crystal that really has none."], "values": {"band_gap_eV": 3.11, "gap_type": "direct", "least_direct_gap_eV": 3.11, "sizes_of_the_largest_moments_within_atomic_spheres_μB": {"Cu": 0.77}}, "structure": {"cell": {"a": 5.396, "b": 5.629, "c": 14.25, "alpha": 95.94, "beta": 90.85, "gamma": 117.09}, "sites": [["Ag", "2i", 0.2887, 0.5939, 0.0906], ["Ag", "2i", 0.3328, 0.6789, 0.5906], ["Ba", "2i", 0.0527, 0.0715, 0.7521], ["Cu", "1a", 0, 0, 0], ["Cu", "1b", 0, 0, 0.5], ["V", "2i", 0.3344, 0.6741, 0.3723], ["V", "2i", 0.3713, 0.7428, 0.875], ["O", "2i", 0.0746, 0.7512, 0.4153], ["O", "2i", 0.1831, 0.4551, 0.9242], ["O", "2i", 0.2586, 0.3542, 0.3902], ["O", "2i", 0.2811, 0.992, 0.9171], ["O", "2i", 0.2692, 0.1498, 0.1071], ["O", "2i", 0.2848, 0.6697, 0.7583], ["O", "2i", 0.3344, 0.0931, 0.5786], ["O", "2i", 0.3484, 0.7085, 0.2558]], "relaxed_in": "r²SCAN", "starting_structure": "a calculated one from the Materials Project"}, "ground_state": {"method": "r²SCAN", "program": "dft", "energy_above_hull_meV_per_atom": 13, "band_gap_eV": 1.15, "magnetic_order": "antiferromagnetic"}, "run_times": {"this_property": ["HSE06 single point with band energies (56 atoms, 8 k-points, bands at 4 k-points, spin-polarised): 2.9 min on 32 vCPUs (AMD EPYC)."]}}